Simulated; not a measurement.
{"formula": "Mn7V5O16", "space_group": "P2_1/c", "property": "orbital make-up of the electronic states", "method": {"name": "r²SCAN+U (U = 1.7 eV on Mn and 1 eV on V), with Löwdin's projections of the states", "program": "our DFT code", "known_error": "In our tests on eleven compounds of Cr to Ni, VASP's U, which acts on other orbitals than our DFT code's, gave the d states 1 to 9 points more of the valence edge, in one made the lowest empty state another band's, and moved the d states' centre up by up to 0.4 eV and the anion's p down by up to 0.6 in the five where those were compared, while another choice of orbitals often changes a share by 10 to 60% of itself."}, "notes": ["Our DFT code projects the states on free atoms' orbitals, made orthogonal by Löwdin's method, and our own script averages over energy, so counts and shares are approximate.", "A shell's centre is the mean energy of the middle 80% of its filled states, over all its element's atoms, and its marks are the means around their 10% and 90% points. Its count includes its share of the bonds, so a formally empty shell has one too.", "What a shell has below the lowest energy that is counted, as in the 2s bands of N, O and F, is left out, so its count can be short.", "Energies are from the valence-band top, and states are counted down to −12 eV. A shell may have gaps between its marks, so its centre is a mean and needn't be a level. Weight in a distant band can pull a mark far out, and the centre too.", "The U lowers the filled states of the shell that it acts on and raises the empty ones, so these figures depend on its size.", "The shares of the highest filled and the lowest empty state are means over any states that are degenerate with them. Those within 0.3 eV can differ, since a flatter band nearby can outweigh that state.", "The rest of the states lies in shells that aren't named, such as most elements' outer s, or in no orbital, as between the atoms. Most metals' empty p shells aren't projected on, so their neighbours' counts and shares take in part of that weight.", "The remaining notes are on the crystal's structure and ground state.", "The crystal's structure is within 0.1 Å of space group Pnnm.", "In our tests on oxides, the gap in r²SCAN with a U missed measured ones by 0.5 eV on average, and was about as often too wide as too narrow.", "r²SCAN+U can choose the wrong magnetic order, or give one to a crystal that really has none.", "With a U, an order of the d orbitals can distort a crystal far more than it really does."], "caution": "The crystal's structure or ground state is in some doubt; see the notes after the results.", "structure": {"cell": {"a": 5.964, "b": 11.833, "c": 10.667, "beta": 123.81}, "sites": [["Mn", "2a", 0, 0, 0], ["Mn", "4e", 0.0051, 0.2491, 0.0022], ["Mn", "4e", 0.3819, 0.6279, 0.8817], ["Mn", "4e", 0.3827, 0.1244, 0.8813], ["V", "2c", 0, 0, 0.5], ["V", "4e", 0.0091, 0.1246, 0.2544], ["V", "4e", 0.4935, 0.6243, 0.2454], ["O", "4e", 0.2022, 0.6223, 0.4841], ["O", "4e", 0.2091, 0.1315, 0.4843], ["O", "4e", 0.2278, 0.5082, 0.2302], ["O", "4e", 0.23, 0.6277, 0.0119], ["O", "4e", 0.2444, 0.1233, 0.0209], ["O", "4e", 0.2445, 0.7338, 0.248], ["O", "4e", 0.2545, 0.0122, 0.2516], ["O", "4e", 0.2537, 0.236, 0.2503]], "relaxed_in": "r²SCAN+U (U = 1.7 eV on Mn and 1 eV on V)", "starting_structure": "a calculated one from the Materials Project"}, "values": {"filled_shells": {"Mn 3d": {"electrons_per_atom": 5.1, "centre_eV": -3.62, "lower_mark_eV": -6.2, "upper_mark_eV": -1.4}, "V 3d": {"electrons_per_atom": 3.1, "centre_eV": -2.4, "lower_mark_eV": -6.0, "upper_mark_eV": -0.2}, "O 2p": {"electrons_per_atom": 5.1, "centre_eV": -4.55, "lower_mark_eV": -6.4, "upper_mark_eV": -2.2}}, "shares_within_0.3_eV_of_the_valence_band_top_percent": {"V 3d": 68, "O 2p": 22, "Mn 3d": 8, "the rest": 3}, "shares_within_0.3_eV_of_the_conduction_band_bottom_percent": {"Mn 3d": 49, "O 2p": 34, "V 3d": 8, "the rest": 8}, "shares_of_the_highest_filled_state_percent": {"V 3d": 62, "O 2p": 25, "Mn 3d": 10, "the rest": 3}, "shares_of_the_lowest_empty_state_percent": {"Mn 3d": 50, "O 2p": 31, "V 3d": 8, "the rest": 11}}, "ground_state": {"method": "r²SCAN+U", "program": "our DFT code", "energy_above_hull_meV_per_atom": 12, "magnetic_order": "antiferromagnetic"}, "notes_on_the_results": {"notes": ["The remaining notes are on the crystal's structure and ground state.", "The crystal's relaxation began in space group Pnnm with 56 atoms in the primitive cell, and didn't keep that symmetry.", "Against the structure on which the magnetic orders were first compared, the lowest one's relaxation shifts atoms by up to 0.08 Å.", "The electrons with a U may settle in several states, and this is the lowest that a search found in this cell."]}, "run_times": {"this_property": ["Our DFT code, r²SCAN+U single point with density of states (56 atoms, 60 k-points, 350-point k-mesh for the density of states, spin-polarised): 23 min on 16 vCPUs (Intel Xeon)."]}}